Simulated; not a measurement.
{"formula": "SmRh4B4", "space_group": "P4_2/nmc", "property": "phonon spectrum", "method": {"name": "harmonic phonons by finite displacements in r²SCAN", "program": "Our DFT code for the forces and phonopy 4.13 for the interpolation, with our own scripts for the force constants and sums", "known_error": "In our tests on crystals that r²SCAN makes metals without moments, the entropy at 298 K was typically 2% from the measured one and at worst 13% too low (13 crystals), the highest optical frequency at Γ, without any longitudinal shift, typically 4% and at worst 14% (14), and the zone's boundary wasn't tested."}, "notes": ["The force constants are from frozen waves at 6 distinct wavevectors, on a superlattice that is at least 10 Å across.", "The electrons are smeared by 0.15 eV, which weakens any anomaly that comes from the Fermi surface.", "The sums over the modes are given whether or not the crystal survives to each temperature, and leave out anharmonicity, thermal expansion and the electrons' part.", "The sums also lack the part of the 4f electrons that are held in the core.", "The k-points can move a metal's low modes far: in our tests a denser mesh raised one by half in one metal, and made a large imaginary one real in another.", "An instability that the Fermi surface causes between the calculated wavevectors could be missed, as could a weak one to a uniform strain.", "The Debye temperature is that of a Debye spectrum with the same mean frequency, and can lie far from the usual one, which rests on the sound waves.", "The dispersion's lines are in the reciprocal axes of the conventional cell, and run from Γ up to the wave that doubles the primitive cell. A point with * is interpolated, which is least sure for the lowest branches, and can make a real mode imaginary.", "Our tests of these vibrations against measurement had no crystal with a partly filled 4f shell in the core.", "The remaining notes are on the crystal's structure and ground state.", "A real form can lie above another if it is made at high pressure or temperature. DFT can also misrank two forms, as r²SCAN puts rutile above anatase, and hcp Co above bcc.", "Sm is calculated as trivalent, with its 4f electrons held in the core, so their moment and levels are left out. Its PAW file is pslibrary's, regenerated with an added f projector that was set by agreement with VASP."], "caution": "The crystal's structure or ground state is in some doubt; see the notes after the results.", "values": {"has_imaginary_modes": false, "highest_frequency_cm-1": 735, "optical_frequencies_at_gamma_cm-1": [76, 76, 100, 104, 104, 116, 116, 120, 121, 121, 127, 127, 131, 142, 144, 151, 156, 156, 159, 166, 169, 169, 172, 284, 289, 289, 295, 322, 322, 325, 325, 381, 381, 382, 412, 415, 421, 426, 434, 448, 449, 449, 462, 474, 474, 479, 479, 670, 701, 702, 735], "frequencies_at_zone_boundary_cm-1": {"Z": [49, 49, 65, 65, 99, 99, 110, 110, 111, 111, 119, 119, 121, 121, 124, 124, 132, 132, 143, 143, 166, 166, 168, 168, 179, 179, 286, 286, 292, 292, 322, 322, 326, 326, 380, 380, 394, 394, 421, 421, 438, 438, 442, 442, 450, 450, 463, 463, 490, 490, 678, 678, 724, 724], "X": [85, 85, 86, 86, 92, 92, 101, 101, 108, 108, 117, 117, 119, 119, 140, 140, 140, 140, 164, 164, 166, 166, 173, 173, 221, 221, 233, 233, 262, 262, 321, 321, 339, 339, 390, 390, 392, 392, 413, 413, 421, 421, 453, 453, 462, 462, 476, 476, 504, 504, 667, 667, 697, 697], "R": [89, 89, 90, 90, 96, 96, 102, 102, 103, 103, 106, 106, 117, 117, 140, 140, 146, 146, 161, 161, 163, 163, 178, 178, 224, 224, 230, 230, 262, 262, 320, 320, 336, 336, 388, 388, 391, 391, 419, 419, 423, 423, 450, 450, 461, 461, 482, 482, 503, 503, 666, 666, 697, 697], "A": [92, 92, 92, 92, 100, 100, 110, 110, 110, 110, 123, 123, 127, 127, 134, 134, 161, 161, 161, 161, 175, 175, 216, 216, 221, 221, 226, 226, 226, 226, 321, 321, 321, 321, 392, 392, 392, 392, 416, 416, 422, 422, 458, 458, 458, 458, 461, 461, 508, 508, 659, 659, 659, 659], "M": [93, 93, 94, 94, 99, 99, 100, 100, 113, 113, 118, 118, 124, 124, 148, 148, 155, 155, 162, 162, 165, 165, 220, 220, 221, 221, 226, 226, 226, 226, 322, 322, 322, 322, 383, 383, 395, 395, 418, 418, 422, 422, 448, 448, 458, 458, 467, 467, 508, 508, 660, 660, 663, 663]}, "dispersion_cm-1": {"(ζ, 0, 0)": {"ζ = 0": [0, 0, 0, 76, 76, 100, 104, 104, 116, 116, 120, 121, 121, 127, 127, 131, 142, 144, 151, 156, 156, 159, 166, 169, 169, 172, 284, 289, 289, 295, 322, 322, 325, 325, 381, 381, 382, 412, 415, 421, 426, 434, 447, 449, 449, 462, 474, 474, 479, 479, 670, 701, 702, 735], "ζ = 1/4*": [45, 51, 80, 90, 90, 99, 106, 107, 110, 115, 115, 118, 119, 126, 140, 140, 140, 142, 147, 155, 160, 166, 167, 167, 174, 187, 272, 273, 273, 276, 321, 324, 330, 335, 383, 385, 388, 406, 411, 413, 419, 434, 448, 452, 456, 465, 475, 478, 481, 497, 666, 690, 694, 719], "ζ = 1/2": [85, 85, 86, 86, 92, 92, 101, 101, 108, 108, 117, 117, 119, 119, 140, 140, 140, 140, 164, 164, 166, 166, 173, 173, 221, 221, 233, 233, 262, 262, 321, 321, 339, 339, 390, 390, 392, 392, 413, 413, 421, 421, 453, 453, 462, 462, 476, 476, 504, 504, 667, 667, 697, 697]}, "(ζ, ζ, 0)": {"ζ = 0": [0, 0, 0, 76, 76, 100, 104, 104, 116, 116, 120, 121, 121, 127, 127, 131, 142, 144, 151, 156, 156, 159, 166, 169, 169, 172, 284, 289, 289, 295, 322, 322, 325, 325, 381, 381, 382, 412, 415, 421, 426, 434, 447, 449, 449, 462, 474, 474, 479, 479, 670, 701, 702, 735], "ζ = 1/4*": [59, 75, 89, 89, 96, 101, 107, 109, 110, 112, 114, 126, 128, 135, 141, 143, 143, 145, 153, 156, 160, 167, 169, 173, 175, 188, 261, 264, 264, 267, 322, 328, 328, 329, 379, 393, 397, 398, 406, 414, 419, 435, 446, 450, 452, 470, 471, 485, 490, 496, 665, 682, 682, 702], "ζ = 1/2": [93, 93, 94, 94, 99, 99, 100, 100, 113, 113, 118, 118, 124, 124, 148, 148, 155, 155, 162, 162, 165, 165, 220, 220, 221, 221, 226, 226, 226, 226, 322, 322, 322, 322, 383, 383, 395, 395, 418, 418, 422, 422, 448, 448, 458, 458, 467, 467, 508, 508, 660, 660, 663, 663]}, "(0, 0, ζ)": {"ζ = 0": [0, 0, 0, 76, 76, 100, 104, 104, 116, 116, 120, 121, 121, 127, 127, 131, 142, 144, 151, 156, 156, 159, 166, 169, 169, 172, 284, 289, 289, 295, 322, 322, 325, 325, 381, 381, 382, 412, 415, 421, 426, 434, 447, 449, 449, 462, 474, 474, 479, 479, 670, 701, 702, 735], "ζ = 1/4*": [30, 30, 70, 73, 73, 100, 100, 102, 116, 116, 120, 120, 120, 123, 125, 125, 140, 143, 144, 153, 161, 161, 169, 169, 175, 175, 285, 287, 291, 294, 322, 322, 325, 325, 380, 380, 385, 406, 416, 425, 426, 437, 446, 449, 449, 454, 467, 467, 486, 486, 672, 688, 714, 731], "ζ = 1/2": [49, 49, 65, 65, 99, 99, 110, 110, 111, 111, 119, 119, 121, 121, 124, 124, 132, 132, 143, 143, 166, 166, 168, 168, 179, 179, 286, 286, 292, 292, 322, 322, 326, 326, 380, 380, 394, 394, 421, 421, 438, 438, 442, 442, 450, 450, 463, 463, 490, 490, 678, 678, 724, 724]}}, "density_of_states": {"bin_width_cm-1": 40, "percent_of_modes": [0, 2, 19, 14, 10, 3, 5, 1, 7, 7, 8, 11, 4, 0, 0, 0, 4, 3, 0]}, "mean_frequency_cm-1": 286, "mean_frequency_by_element_cm-1": {"Sm": 115, "Rh": 166, "B": 449}, "debye_temperature_of_the_mean_frequency_K": 549, "widest_gap_cm-1": 151, "branch_groups": [{"branches": 30, "range_cm-1": [0, 295], "kinetic_energy_percent": {"Rh": 76, "Sm": 20}}, {"branches": 4, "range_cm-1": [320, 340], "kinetic_energy_percent": {"B": 85, "Rh": 15}}, {"branches": 16, "range_cm-1": [379, 508], "kinetic_energy_percent": {"B": 96}}, {"branches": 4, "range_cm-1": [659, 735], "kinetic_energy_percent": {"B": 99}}], "zero_point_energy_meV_per_atom": 53.2, "vibrational_free_energy_meV_per_atom": {"50 K": 53, "100 K": 51, "200 K": 38, "298 K": 17, "600 K": -87, "1000 K": -281}, "vibrational_entropy_J_per_K_mol_atoms": {"50 K": 1.9, "100 K": 7.1, "200 K": 16.8, "298 K": 24.5, "600 K": 40.2, "1000 K": 52.5}, "isochoric_heat_capacity_J_per_K_mol_atoms": {"50 K": 4.6, "100 K": 10.6, "200 K": 17.5, "298 K": 20.7, "600 K": 23.7, "1000 K": 24.5}, "isochoric_specific_heat_at_298_K_J_per_g_K": 0.308, "mean_on_site_force_constant_N_per_m": {"Sm": 130, "Rh": 202, "B": 139}, "rms_displacement_along_one_axis_at_298_K_Å": {"Sm": 0.069, "Rh": 0.066, "B": 0.082}, "rms_displacement_along_one_axis_at_0_K_Å": {"Sm": 0.033, "Rh": 0.034, "B": 0.063}, "rms_displacement_by_axis_at_298_K_Å": {"Sm": {"c": 0.063, "perpendicular to c": 0.071}, "Rh": {"c": 0.067, "perpendicular to c": 0.066}, "B": {"c": 0.084, "perpendicular to c": 0.08}}}, "structure": {"origin_choice": 2, "cell": {"a": 5.327, "c": 7.465}, "sites": [["Sm", "2a", 0.75, 0.25, 0.75], ["Rh", "8g", 0.25, 0.5017, 0.6061], ["B", "8g", 0.25, 0.0804, 0.9018]], "relaxed_in": "r²SCAN", "starting_structure": "a calculated one from the Materials Project"}, "ground_state": {"method": "r²SCAN", "program": "our DFT code", "energy_above_hull_meV_per_atom": 33, "magnetic_order_without_4f_moments": "none"}, "notes_on_the_results": {"notes": ["The zone's boundary is listed only where a wave doubles the cell. The softest mode there has 56% of its kinetic energy on Rh and 37% on Sm, and moves the atoms mostly perpendicular to c. Sm moves furthest.", "The remaining notes are on the crystal's structure and ground state.", "Another structure of this formula, one built by analogy with a form of SmIr₄B₄, in space group P4_2/n, lies 32 meV per atom below the crystal."]}, "run_times": {"this_property": ["Our DFT code, r²SCAN single point, 40 runs: from 7 s (18 atoms, 512 k-points) to 5.5 min (36 atoms, 256 k-points) on 16 vCPUs, summing to 90 min.", "phonopy, phonon spectrum and thermal properties from given force constants (18 atoms): 2 s on 4 vCPUs (AMD EPYC).", "phonopy, phonon density of states from given force constants (18 atoms): 2 s on 4 vCPUs (AMD EPYC).", "phonopy, phonon dispersion from given force constants (18 atoms): 1 s on 4 vCPUs (AMD EPYC).", "Together these used 24 vCPU-hours."]}}